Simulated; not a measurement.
{"formula": "RbH3P2O6", "space_group": "P-1", "property": "phonon spectrum", "method": {"name": "harmonic phonons by finite displacements in r²SCAN", "program": "The DFT code for the forces and phonopy 4.13 for the interpolation, with our own scripts for the force constants and sums", "known_error": "In our tests of r²SCAN on insulators without moments, the highest optical frequency at Γ, without any longitudinal shift, was typically 1.3% from the measured one (91 crystals) and the entropy at 298 K 1.2% (62), with nine in ten within about 6 and 4%, but one soft polar mode was 30% too low."}, "notes": ["The force constants are from frozen waves at 8 distinct wavevectors, on a superlattice that is at least 14 Å across.", "The LO–TO splitting is from Born charges and ε∞ found by perturbation theory with r²SCAN.", "The optical frequencies at Γ are without the shift of the longitudinal modes.", "The sums over the modes are given whether or not the crystal survives to each temperature, and leave out anharmonicity and thermal expansion.", "An instability between the calculated wavevectors could be missed, as could a weak one to a uniform strain.", "The Debye temperature is that of a Debye spectrum with the same mean frequency, and can lie far from the usual one, which rests on the sound waves.", "Wavevectors q are in the reciprocal axes of the conventional cell.", "The remaining notes are on the crystal's structure and ground state.", "The gap in r²SCAN is typically 20 to 30% too narrow, by our tests."], "caution": "Some of these results are doubtful; see the notes after them.", "structure": {"cell": {"a": 7.286, "b": 7.375, "c": 7.625, "alpha": 89.74, "beta": 64.16, "gamma": 62.88}, "sites": [["Rb", "2i", 0.0365, 0.3159, 0.2742], ["H", "2i", 0.1001, 0.8056, 0.2789], ["H", "2i", 0.3427, 0.2298, 0.8391], ["H", "2i", 0.4518, 0.7066, 0.6674], ["P", "2i", 0.3337, 0.0333, 0.63], ["P", "2i", 0.4657, 0.5672, 0.1461], ["O", "2i", 0.1326, 0.205, 0.6125], ["O", "2i", 0.2566, 0.8011, 0.2109], ["O", "2i", 0.3159, 0.4305, 0.8844], ["O", "2i", 0.3261, 0.8268, 0.6334], ["O", "2i", 0.3502, 0.0856, 0.8185], ["O", "2i", 0.3835, 0.447, 0.2943]], "relaxed_in": "r²SCAN", "starting_structure": "a calculated one from the Materials Project"}, "values": {"has_imaginary_modes": false, "highest_frequency_cm-1": 2946, "optical_frequencies_at_gamma_cm-1": [48, 59, 61, 66, 69, 75, 78, 81, 88, 100, 109, 140, 148, 151, 163, 163, 172, 218, 238, 239, 258, 266, 281, 291, 295, 334, 363, 375, 406, 411, 430, 451, 477, 487, 513, 516, 526, 636, 645, 870, 873, 884, 920, 938, 983, 990, 1002, 1016, 1045, 1074, 1079, 1081, 1093, 1127, 1128, 1169, 1172, 1284, 1286, 1309, 1311, 1357, 1360, 1822, 1848, 2199, 2261, 2858, 2891], "highest_longitudinal_frequency_at_gamma_cm-1": 2944, "frequencies_at_zone_boundary_cm-1": {"q = (0, 0, 1/2)": [28, 42, 44, 51, 56, 65, 67, 68, 72, 74, 83, 86, 101, 104, 136, 145, 151, 159, 167, 175, 217, 218, 257, 258, 268, 280, 297, 312, 339, 350, 384, 400, 419, 436, 494, 495, 498, 500, 520, 525, 637, 642, 874, 876, 902, 920, 942, 979, 999, 999, 1026, 1044, 1072, 1080, 1088, 1089, 1135, 1136, 1171, 1174, 1285, 1286, 1310, 1316, 1357, 1360, 1836, 1851, 2239, 2242, 2884, 2889], "q = (0, 1/2, 1/2)": [38, 45, 46, 51, 59, 60, 62, 66, 74, 83, 92, 99, 105, 108, 135, 154, 155, 162, 173, 202, 217, 221, 253, 260, 268, 268, 281, 304, 336, 361, 390, 412, 426, 443, 453, 460, 497, 509, 530, 546, 637, 642, 870, 873, 884, 920, 945, 983, 995, 1019, 1059, 1066, 1076, 1078, 1093, 1098, 1103, 1116, 1174, 1182, 1294, 1297, 1312, 1320, 1364, 1366, 1825, 1992, 2211, 2264, 2858, 2902], "q = (0, 1/2, 0)": [39, 47, 48, 51, 52, 60, 68, 72, 78, 84, 88, 98, 104, 112, 133, 156, 159, 162, 177, 187, 212, 227, 247, 253, 268, 277, 291, 301, 332, 350, 406, 415, 423, 431, 457, 471, 498, 503, 537, 544, 638, 642, 870, 871, 890, 914, 940, 987, 999, 1024, 1052, 1063, 1074, 1080, 1095, 1095, 1112, 1119, 1174, 1183, 1298, 1298, 1311, 1314, 1364, 1365, 1888, 1908, 2272, 2276, 2880, 2885], "q = (1/2, 0, 0)": [39, 47, 48, 51, 53, 59, 63, 72, 77, 78, 94, 100, 102, 115, 137, 143, 152, 156, 167, 180, 213, 234, 251, 258, 271, 278, 287, 293, 362, 373, 384, 401, 412, 435, 459, 467, 487, 499, 520, 533, 637, 641, 871, 872, 889, 914, 940, 984, 998, 1005, 1027, 1055, 1078, 1079, 1095, 1098, 1116, 1141, 1176, 1177, 1296, 1297, 1308, 1315, 1359, 1361, 1861, 1865, 2204, 2298, 2854, 2941], "q = (1/2, 1/2, 1/2)": [42, 43, 45, 52, 57, 61, 62, 69, 73, 82, 90, 96, 101, 103, 128, 134, 152, 160, 170, 203, 220, 227, 252, 260, 265, 272, 283, 311, 327, 360, 392, 424, 430, 438, 458, 471, 490, 497, 528, 534, 636, 646, 870, 872, 890, 915, 936, 984, 984, 1013, 1057, 1065, 1073, 1076, 1088, 1096, 1116, 1129, 1176, 1181, 1287, 1287, 1310, 1318, 1362, 1368, 1812, 1921, 2203, 2322, 2856, 2913], "q = (1/2, 0, 1/2)": [42, 44, 50, 52, 58, 64, 65, 73, 79, 79, 88, 94, 102, 114, 142, 143, 148, 156, 171, 172, 210, 237, 249, 251, 263, 280, 301, 317, 354, 359, 387, 402, 417, 445, 461, 469, 491, 501, 515, 533, 637, 640, 872, 878, 882, 914, 944, 980, 1003, 1004, 1041, 1052, 1080, 1083, 1093, 1095, 1118, 1134, 1169, 1189, 1294, 1296, 1312, 1315, 1361, 1361, 1854, 1907, 2247, 2269, 2880, 2901], "q = (1/2, 1/2, 0)": [44, 46, 48, 60, 62, 64, 70, 72, 77, 82, 84, 92, 94, 101, 132, 132, 158, 158, 168, 198, 208, 237, 247, 257, 266, 279, 297, 304, 330, 332, 415, 416, 431, 440, 454, 470, 489, 515, 525, 529, 637, 644, 869, 873, 884, 914, 942, 977, 994, 1020, 1052, 1062, 1069, 1078, 1081, 1094, 1118, 1144, 1178, 1182, 1286, 1291, 1311, 1312, 1366, 1366, 1849, 1867, 2243, 2283, 2883, 2914]}, "dispersion_cm-1": {"(ζ, 0, 0)": {"ζ = 0": [0, 0, 0, 48, 61, 62, 66, 73, 75, 81, 84, 93, 100, 109, 140, 149, 151, 163, 163, 172, 218, 238, 246, 258, 266, 281, 291, 310, 334, 363, 375, 407, 411, 447, 451, 478, 504, 513, 517, 526, 636, 645, 870, 877, 884, 923, 938, 983, 996, 1002, 1025, 1045, 1074, 1080, 1093, 1098, 1127, 1139, 1169, 1189, 1286, 1287, 1309, 1311, 1360, 1360, 1848, 1863, 2203, 2261, 2891, 2944], "ζ = 1/4*": [25, 30, 48, 55, 61, 62, 66, 70, 75, 84, 86, 93, 106, 109, 139, 145, 152, 158, 164, 176, 216, 228, 252, 258, 276, 279, 286, 301, 345, 368, 379, 403, 412, 438, 459, 474, 494, 506, 517, 532, 637, 642, 870, 874, 887, 916, 941, 983, 997, 1004, 1026, 1051, 1075, 1080, 1094, 1098, 1121, 1141, 1169, 1186, 1291, 1292, 1309, 1313, 1360, 1361, 1855, 1863, 2203, 2278, 2871, 2945], "ζ = 1/2": [39, 47, 48, 51, 53, 59, 63, 72, 77, 78, 94, 100, 102, 115, 137, 143, 152, 156, 167, 180, 213, 234, 251, 258, 271, 278, 287, 293, 362, 373, 384, 401, 412, 435, 459, 467, 487, 499, 520, 533, 637, 641, 871, 872, 889, 914, 940, 984, 998, 1005, 1027, 1055, 1078, 1079, 1095, 1098, 1116, 1141, 1176, 1177, 1296, 1297, 1308, 1315, 1359, 1361, 1861, 1865, 2204, 2298, 2854, 2941]}, "(0, ζ, 0)": {"ζ = 0": [0, 0, 0, 48, 61, 66, 66, 71, 75, 78, 81, 88, 100, 109, 141, 151, 151, 163, 165, 176, 228, 238, 254, 258, 266, 281, 291, 300, 334, 363, 397, 407, 411, 436, 451, 484, 499, 513, 526, 552, 636, 645, 870, 876, 884, 920, 938, 983, 1002, 1012, 1045, 1048, 1074, 1079, 1093, 1102, 1127, 1135, 1169, 1183, 1286, 1302, 1311, 1312, 1359, 1360, 1848, 1946, 2261, 2286, 2872, 2891], "ζ = 1/4*": [16, 28, 39, 50, 61, 64, 66, 70, 77, 81, 84, 89, 103, 110, 139, 151, 157, 163, 171, 183, 220, 232, 247, 260, 271, 277, 289, 304, 334, 352, 398, 412, 420, 437, 451, 480, 492, 510, 534, 548, 636, 644, 870, 872, 887, 917, 939, 986, 999, 1030, 1031, 1061, 1072, 1081, 1092, 1102, 1121, 1126, 1172, 1183, 1291, 1301, 1310, 1314, 1361, 1363, 1862, 1933, 2265, 2283, 2875, 2889], "ζ = 1/2": [39, 47, 48, 51, 52, 60, 68, 72, 78, 84, 88, 98, 104, 112, 133, 156, 159, 162, 177, 187, 212, 227, 247, 253, 268, 277, 291, 301, 332, 350, 406, 415, 423, 431, 457, 471, 498, 503, 537, 544, 638, 642, 870, 871, 890, 914, 940, 987, 999, 1024, 1052, 1063, 1074, 1080, 1095, 1095, 1112, 1119, 1174, 1183, 1298, 1298, 1311, 1314, 1364, 1365, 1888, 1908, 2272, 2276, 2880, 2885]}, "(0, 0, ζ)": {"ζ = 0": [0, 0, 0, 48, 59, 61, 66, 70, 75, 81, 82, 93, 100, 110, 140, 148, 151, 163, 163, 173, 219, 238, 244, 258, 266, 281, 291, 308, 334, 363, 375, 408, 411, 451, 475, 486, 502, 513, 519, 526, 636, 645, 870, 884, 895, 926, 938, 983, 994, 1002, 1025, 1045, 1074, 1079, 1082, 1093, 1127, 1144, 1169, 1172, 1284, 1286, 1311, 1315, 1357, 1360, 1835, 1848, 2221, 2261, 2883, 2891], "ζ = 1/4*": [15, 24, 43, 48, 57, 58, 66, 70, 74, 79, 80, 91, 100, 107, 138, 146, 152, 160, 166, 173, 217, 228, 249, 259, 271, 279, 292, 311, 335, 357, 379, 404, 415, 443, 485, 491, 499, 508, 520, 526, 636, 644, 871, 880, 899, 923, 940, 981, 996, 1001, 1025, 1044, 1073, 1081, 1083, 1092, 1130, 1142, 1170, 1173, 1284, 1286, 1311, 1316, 1357, 1360, 1835, 1850, 2227, 2255, 2883, 2890], "ζ = 1/2": [28, 42, 44, 51, 56, 65, 67, 68, 72, 74, 83, 86, 101, 104, 136, 145, 151, 159, 167, 175, 217, 218, 257, 258, 268, 280, 297, 312, 339, 350, 384, 400, 419, 436, 494, 495, 498, 500, 520, 525, 637, 642, 874, 876, 902, 920, 942, 979, 999, 999, 1026, 1044, 1072, 1080, 1088, 1089, 1135, 1136, 1171, 1174, 1285, 1286, 1310, 1316, 1357, 1360, 1836, 1851, 2239, 2242, 2884, 2889]}}, "density_of_states": {"bin_width_cm-1": 200, "percent_of_modes": [28, 15, 13, 3, 10, 15, 8, 0, 0, 3, 0, 3, 0, 0, 3]}, "mean_frequency_cm-1": 710, "mean_frequency_by_element_cm-1": {"Rb": 62, "H": 1471, "P": 584, "O": 480}, "debye_temperature_of_the_mean_frequency_K": 1363, "widest_gap_cm-1": 504, "branch_groups": [{"branches": 40, "range_cm-1": [0, 555], "kinetic_energy_percent": {"O": 66, "P": 17, "Rb": 15}}, {"branches": 2, "range_cm-1": [635, 646], "kinetic_energy_percent": {"P": 53, "O": 45}}, {"branches": 3, "range_cm-1": [869, 902], "kinetic_energy_percent": {"H": 63, "O": 32}}, {"branches": 1, "range_cm-1": [914, 928], "kinetic_energy_percent": {"O": 83, "P": 14}}, {"branches": 1, "range_cm-1": [934, 945], "kinetic_energy_percent": {"O": 60, "P": 36}}, {"branches": 13, "range_cm-1": [977, 1194], "kinetic_energy_percent": {"O": 43, "H": 32, "P": 25}}, {"branches": 2, "range_cm-1": [1284, 1302], "kinetic_energy_percent": {"H": 90}}, {"branches": 2, "range_cm-1": [1308, 1323], "kinetic_energy_percent": {"H": 93}}, {"branches": 2, "range_cm-1": [1357, 1370], "kinetic_energy_percent": {"H": 92}}, {"branches": 2, "range_cm-1": [1812, 2030], "kinetic_energy_percent": {"H": 85, "O": 12}}, {"branches": 2, "range_cm-1": [2199, 2350], "kinetic_energy_percent": {"H": 91}}, {"branches": 2, "range_cm-1": [2854, 2946], "kinetic_energy_percent": {"H": 93}}], "zero_point_energy_meV_per_atom": 132.1, "vibrational_free_energy_meV_per_atom": {"50 K": 132, "100 K": 129, "200 K": 119, "298 K": 103, "600 K": 29, "1000 K": -115}, "vibrational_entropy_J_per_K_mol_atoms": {"50 K": 2.7, "100 K": 6.6, "200 K": 12.8, "298 K": 17.7, "600 K": 29.1, "1000 K": 39.7}, "isochoric_heat_capacity_J_per_K_mol_atoms": {"50 K": 4.1, "100 K": 7.1, "200 K": 11.0, "298 K": 13.7, "600 K": 19.0, "1000 K": 22.0}, "isochoric_specific_heat_at_298_K_J_per_g_K": 0.666, "mean_on_site_force_constant_N_per_m": {"Rb": 24, "H": 155, "P": 934, "O": 382}, "rms_displacement_along_one_axis_at_298_K_Å": null, "rms_displacement_along_one_axis_at_0_K_Å": null, "rms_displacement_by_axis_at_298_K_Å": null}, "ground_state": {"method": "r²SCAN", "program": "dft", "energy_above_hull_meV_per_atom": 42, "magnetic_order": "none"}, "notes_on_the_results": {"notes": ["No mode is imaginary at the wavevectors that were calculated. Between them the interpolation dips to 17i cm⁻¹ in a few modes, which is probably its own error. Calculated directly at q = (0, 1/5, −1/5), where it gave 16i, the lowest mode is 21 cm⁻¹.", "The zone's boundary is listed only where a wave doubles the cell. The softest mode there has 47% of its kinetic energy on Rb, 36% on O and 15% on P.", "The displacements are unsettled and may be far off, and the sums at 50 to 200 K are less sure than the rest, since they rest on the longest waves, which the interpolation makes too soft.", "The dispersion's lines are in the reciprocal axes of the conventional cell, and run from Γ up to the wave that doubles the primitive cell. A point with * is interpolated, which is least sure for the lowest branches, and can make a real mode imaginary. At ζ = 0 the longitudinal modes have their shift for that direction. Here the interpolation may well make the lowest modes too soft."]}, "run_times": {"this_property": ["r²SCAN single point, 371 runs: from 7 s (24 atoms, 4×4×4 k-mesh) to 47 s (120 atoms, 12 k-points) on 16 vCPUs (AMD EPYC), summing to 2.1 h.", "r²SCAN DFPT permittivity and Born charges with their ground state (24 atoms, 36 k-points, further k-points of its own for the field's response): 16 s on 16 vCPUs (AMD EPYC).", "phonopy, phonon spectrum and thermal properties from given force constants (24 atoms): 16 s on 4 vCPUs (AMD EPYC).", "phonopy, phonon density of states from given force constants (24 atoms): 7 s on 4 vCPUs (AMD EPYC).", "phonopy, phonon dispersion from given force constants (24 atoms): 3 s on 4 vCPUs (AMD EPYC).", "Together these used 33 vCPU-hours."]}}